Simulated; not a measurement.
{"formula": "NaReO4", "space_group": "I4_1/a", "property": "spin–orbit splittings at the band edges", "method": {"name": "r²SCAN with spin–orbit coupling", "program": "dft", "known_error": "In our tests on 11 semiconductors with no atom heavier than tellurium, r²SCAN's split-off energies were typically 5% under the measured ones (in Carrier and Wei, arXiv:cond-mat/0403409), while its gaps are usually too narrow, and its spin splittings have had only one test against measurement (Sakano et al., arXiv:1205.3005)."}, "notes": ["The bands, and so the gap, were made self-consistent with spin–orbit coupling, with no atom moved.", "The crystal has an inversion, which with time reversal keeps every level twofold, so no band's spins are split.", "The remaining notes are on the crystal's structure and ground state.", "The gap in r²SCAN is typically 20 to 30% too narrow, by our tests."], "structure": {"origin_choice": 2, "cell": {"a": 5.345, "c": 11.575}, "sites": [["Na", "4a", 0, 0.25, 0.125], ["Re", "4b", 0, 0.25, 0.625], ["O", "16f", 0.1351, 0.0188, 0.7094]], "relaxed_in": "r²SCAN", "starting_structure": "a calculated one from the Materials Project"}, "values": {"r²SCAN_gap_without_the_coupling_eV": 4.07, "r²SCAN_gap_with_the_coupling_eV": 4.01, "valence_top_at": "Γ", "conduction_bottom_at": "Γ", "valence_spin_splitting_meV": 0, "valence_spin_splitting_coefficient_α_eV_Å": 0, "conduction_spin_splitting_meV": 0, "conduction_spin_splitting_coefficient_α_eV_Å": 0}, "ground_state": {"method": "r²SCAN", "program": "dft", "energy_above_hull_meV_per_atom": 0, "magnetic_order": "none"}, "notes_on_the_results": {"notes": ["Without the coupling, the valence edge at Γ has three levels within 251 meV. With it, the second pair of levels there lies 69 meV lower than the first, and the third 293 meV lower. The closest fit to one threefold level has a split-off energy of 93 meV, with the reverse of the coupling's sign in p orbitals. That doesn't count as a value, since unrelated levels can fit an energy so far under their spread by chance.", "Without the coupling, the conduction edge isn't a threefold level that lies clear of the other bands, so it gets no split-off energy."]}, "run_times": {"this_property": ["r²SCAN+SOC single point with band energies (12 atoms, 75 k-points, with a search for the band edges over many further k-points): 7 s on 16 vCPUs (AMD EPYC)."]}}